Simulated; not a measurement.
{"material": "amorphous SiO₂/largely crystalline HfO₂ with an oxide layer of 75% Lu and 25% Ba", "family": "dipole layers between amorphous silica and largely crystalline hafnia", "design": {"dopant": "Lu", "codopant": "Ba", "share": 25}, "added_cations_1e14_per_cm2": {"Ba": 1.81, "Lu": 5.44}, "method": "Learned potentials made this structure. NEP89 quenched the two films, and PET-MAD relaxed them, and then, with every mass set to 25 u, melted the middle of the stack at 5000 K, held it at 3200 K for 4.5 ps, cooled it to 1400 K in 9 ps and then to 100 K, and relaxed it. r²SCAN at 500 eV (PAW, Γ point, dipole correction) then relaxed it for up to 12 steps, towards 0.12 eV/Å. Atoms tagged 0 stayed where the potentials put them, and those tagged 2 moved as one body. The undoped stacks' and crystalline oxides' values were calculated beforehand in the DFT code, with the same PAW files. A threshold shift is the vacuum step of a blank, which is the same stack with a layer of HfO₂, less this stack's.", "check_against_measurements": "This method missed its check: for six elements, differences between mean shifts were 0.32 V off, where 0.25 was allowed and predicting no change gives 0.44. That supports a large change's direction, and not its size. The other quantities are unchecked. No measured shift was compared for Ba. No measured shift was compared for Lu.", "limits": "There is no silicon channel, gate metal or fixed charge, and the layer was put at the interface by hand. The potentials have no explicit long-range electrostatics. PET-MAD's energies favour large dipoles more than r²SCAN's do, so it probably exaggerates differences between layers. The slab's free faces can set its gap. The melt's height is fixed by an assumed volume for each oxide, which the added thickness mostly repeats.", "note": "This is one small glass. Its step scatters from glass to glass by 0.6 to 1.2 V, depending on the layer, so only the mean of many is a prediction. A state's shares are as the DFT code divides it among the atoms, and another division would give other shares.", "zero_of_the_shifts": "The blank only adds HfO₂ to HfO₂, which should shift nothing, yet its vacuum step lies 0.26 ± 0.05 V from that of the stack with no layer, for an unknown cause. So the zero of these shifts is unsure by about that much, and those from the blank were mostly more negative than the measured ones.", "threshold_shift_of_all_cells_V": {"mean": -0.548, "standard_error": 0.073, "cells": 128, "mean_from_the_stack_with_no_layer": -0.284}, "r2SCAN": {"vacuum_step_hafnia_less_silica_eV": -0.861, "slab_gap_eV": 4.178, "highest_filled_state_shares": {"O": 0.95, "Si": 0.0, "Hf": 0.05, "Ba": 0.0, "Lu": 0.0}, "lowest_empty_state_shares": {"O": 0.56, "Si": 0.02, "Hf": 0.34, "Ba": 0.03, "Lu": 0.05}, "threshold_shift_V": -0.554, "largest_force_left_eV_per_angstrom": 0.117, "dopants": {"Ba": {"effective_coordination_number": 3.47, "oxygen_bond_angstrom": 2.594, "share_of_its_oxygens_on_Si": 0.88, "share_of_its_oxygens_on_Hf": 0.25}, "Lu": {"effective_coordination_number": 5.23, "oxygen_bond_angstrom": 2.211, "share_of_its_oxygens_on_Si": 0.48, "share_of_its_oxygens_on_Hf": 0.56}}, "Si_O_Si_bridges": 39, "oxygens_on_one_Si": 18, "O_O_bonds": 0}, "structure_from_the_learned_potentials": {"cell_angstrom": [10.5, 10.5, 29.0], "elements": "O O O O O Si Si O Si Si Si O Si Si O O O Si O Si Si O O Si Si Si O O O O O Si O O O O O O O O Si O O O Si O O O O O O O O Si O O O Si Si O Si Si Si O Si O Si O O O O O Hf O O O Hf O Hf O O O O O O O Hf O O O Hf Hf O O O O Hf O O O O O O Hf Hf O Hf O Hf O O Hf O O Hf Hf O O Hf O Hf O Hf O Hf O Hf O O Hf O Hf O O Hf O O O O O O O Hf Hf Ba O O Lu O Lu O Lu O O Ba Lu O O O Lu O O Lu", "tags": "1010110000001111001011010011000100110011101000010101110010110100101101102112222212121122122122212121111111122221112221122112111222121212212112111111111111111111111", "positions_angstrom": [[0.63, 8.589, 11.738], [6.463, 9.793, 5.21], [8.227, 6.258, 12.306], [7.145, 3.904, 5.591], [7.511, 3.84, 11.955], [9.463, 0.813, 9.02], [5.062, 9.721, 6.048], [4.737, 3.018, 6.134], [2.286, 0.317, 6.128], [1.471, 7.931, 7.397], [6.609, 5.971, 8.484], [3.157, 4.156, 7.864], [2.633, 5.864, 14.24], [7.96, 7.62, 13.168], [1.207, 8.129, 9.003], [2.49, 2.748, 15.976], [5.326, 6.929, 8.109], [5.747, 4.28, 6.326], [2.392, 4.638, 13.284], [3.699, 2.698, 7.324], [1.003, 9.124, 10.28], [4.886, 3.457, 10.831], [3.79, 0.089, 5.492], [2.61, 4.074, 16.867], [8.681, 3.822, 6.159], [6.807, 9.943, 8.478], [10.35, 10.222, 9.826], [4.956, 9.228, 11.907], [4.597, 8.189, 5.939], [6.177, 4.528, 7.877], [0.676, 4.201, 8.503], [3.984, 2.365, 10.083], [8.748, 3.639, 7.779], [8.982, 10.395, 5.271], [6.301, 4.268, 18.279], [6.835, 5.826, 10.095], [1.889, 9.407, 6.84], [8.011, 6.479, 7.763], [9.761, 2.255, 9.741], [7.826, 0.626, 9.003], [2.149, 4.295, 9.154], [4.516, 2.015, 8.543], [3.9, 6.774, 13.819], [9.978, 0.842, 7.488], [9.97, 1.032, 5.872], [5.452, 10.163, 7.588], [8.366, 7.775, 5.448], [2.427, 2.861, 9.996], [2.732, 6.909, 7.145], [2.544, 9.747, 10.495], [0.962, 0.732, 5.264], [2.998, 9.984, 13.199], [4.092, 1.13, 11.204], [8.743, 3.859, 16.411], [9.45, 2.54, 5.512], [2.49, 1.681, 7.002], [7.548, 8.694, 12.049], [7.912, 9.303, 5.789], [6.498, 9.626, 11.319], [6.378, 9.114, 9.78], [9.066, 6.73, 6.503], [7.956, 5.141, 11.163], [4.341, 6.862, 6.8], [4.889, 5.607, 5.894], [3.54, 10.162, 11.692], [9.337, 5.275, 5.821], [9.729, 3.74, 9.059], [6.849, 0.635, 11.541], [0.046, 7.358, 6.833], [2.395, 5.548, 10.048], [9.241, 4.784, 10.214], [7.828, 9.237, 7.423], [9.542, 9.396, 22.25], [9.549, 5.461, 20.096], [1.411, 2.336, 19.616], [0.155, 0.647, 21.97], [6.874, 7.646, 23.34], [5.722, 2.396, 23.78], [4.283, 2.394, 22.26], [2.914, 9.388, 23.722], [9.255, 9.417, 20.129], [0.47, 5.897, 23.786], [6.41, 0.983, 17.814], [5.723, 5.9, 23.78], [3.684, 7.496, 17.844], [9.193, 0.404, 17.994], [6.874, 4.147, 23.346], [2.913, 5.891, 23.734], [3.784, 0.882, 17.931], [0.156, 4.145, 21.973], [9.54, 2.397, 22.252], [10.494, 9.235, 18.429], [2.877, 0.645, 21.775], [5.403, 4.144, 21.964], [2.914, 2.387, 23.739], [6.792, 6.036, 19.929], [9.541, 5.897, 22.248], [8.411, 0.243, 15.3], [0.471, 2.394, 23.79], [9.317, 2.536, 20.14], [4.134, 2.177, 20.141], [2.83, 8.893, 15.62], [6.746, 9.615, 19.61], [10.056, 0.945, 16.162], [7.707, 7.861, 19.63], [9.958, 2.919, 15.745], [6.688, 1.105, 15.692], [5.404, 7.643, 21.954], [4.285, 5.893, 22.259], [2.88, 7.632, 21.774], [8.161, 2.4, 23.718], [2.754, 7.832, 19.704], [5.272, 10.026, 15.87], [1.182, 7.459, 18.463], [1.622, 7.642, 23.359], [1.621, 4.142, 23.366], [8.13, 4.146, 21.761], [3.964, 4.123, 17.782], [5.2, 5.964, 18.519], [8.13, 0.651, 21.76], [6.871, 0.647, 23.343], [6.787, 2.407, 19.891], [2.584, 0.81, 19.643], [8.162, 9.397, 23.71], [0.257, 3.901, 19.361], [1.169, 0.252, 17.389], [7.977, 0.751, 19.583], [2.878, 4.134, 21.782], [0.472, 9.394, 23.787], [4.287, 9.393, 22.252], [1.341, 4.516, 17.785], [1.623, 0.642, 23.361], [1.487, 9.563, 19.808], [0.158, 7.647, 21.965], [5.205, 2.51, 18.551], [5.723, 9.396, 23.773], [8.162, 5.9, 23.712], [0.82, 0.508, 14.673], [8.132, 7.644, 21.758], [4.032, 9.382, 19.962], [4.009, 6.16, 20.079], [5.401, 0.646, 21.958], [7.79, 4.22, 19.708], [1.91, 7.419, 16.545], [4.312, 6.014, 11.285], [7.438, 2.945, 16.128], [8.932, 7.862, 18.101], [4.69, 8.696, 14.28], [0.138, 8.476, 16.306], [2.763, 0.594, 15.971], [1.377, 6.875, 14.534], [5.223, 9.522, 18.041], [2.805, 5.459, 15.89], [8.736, 5.381, 15.906], [0.609, 3.028, 13.275], [0.778, 8.884, 13.816], [5.658, 1.75, 14.186], [6.311, 7.571, 17.933], [9.29, 8.002, 14.002], [6.089, 2.371, 12.257], [9.085, 3.858, 18.046], [6.809, 7.641, 14.342], [8.562, 7.443, 16.014]]}, "structure_after_r2SCAN": {"cell_angstrom": [10.5, 10.5, 29.0], "elements": "O O O O O Si Si O Si Si Si O Si Si O O O Si O Si Si O O Si Si Si O O O O O Si O O O O O O O O Si O O O Si O O O O O O O O Si O O O Si Si O Si Si Si O Si O Si O O O O O Hf O O O Hf O Hf O O O O O O O Hf O O O Hf Hf O O O O Hf O O O O O O Hf Hf O Hf O Hf O O Hf O O Hf Hf O O Hf O Hf O Hf O Hf O Hf O O Hf O Hf O O Hf O O O O O O O Hf Hf Ba O O Lu O Lu O Lu O O Ba Lu O O O Lu O O Lu", "tags": "1010110000001111001011010011000100110011101000010101110010110100101101102112222212121122122122212121111111122221112221122112111222121212212112111111111111111111111", "positions_angstrom": [[0.65, 8.554, 11.69], [6.463, 9.793, 5.21], [8.223, 6.272, 12.234], [7.145, 3.904, 5.591], [7.499, 3.841, 11.934], [9.46, 0.818, 9.018], [5.062, 9.721, 6.048], [4.737, 3.018, 6.134], [2.286, 0.317, 6.128], [1.471, 7.931, 7.397], [6.609, 5.971, 8.484], [3.157, 4.156, 7.864], [2.565, 5.81, 14.066], [7.904, 7.635, 13.055], [1.206, 8.143, 8.99], [2.316, 2.727, 15.721], [5.326, 6.929, 8.109], [5.747, 4.28, 6.326], [2.405, 4.603, 13.079], [3.699, 2.698, 7.324], [0.997, 9.134, 10.255], [4.87, 3.516, 10.785], [3.79, 0.089, 5.492], [2.457, 4.026, 16.649], [8.681, 3.822, 6.159], [6.807, 9.943, 8.478], [10.339, 10.234, 9.835], [4.911, 9.26, 11.859], [4.597, 8.189, 5.939], [6.177, 4.528, 7.877], [0.676, 4.201, 8.503], [3.972, 2.411, 10.06], [8.748, 3.639, 7.779], [8.982, 10.395, 5.271], [6.144, 4.234, 18.022], [6.828, 5.816, 10.082], [1.889, 9.407, 6.84], [8.011, 6.479, 7.763], [9.766, 2.258, 9.737], [7.826, 0.622, 9.01], [2.146, 4.326, 9.142], [4.516, 2.015, 8.543], [3.827, 6.753, 13.704], [9.978, 0.842, 7.488], [9.97, 1.032, 5.872], [5.452, 10.163, 7.588], [8.366, 7.775, 5.448], [2.414, 2.898, 9.996], [2.732, 6.909, 7.145], [2.514, 9.816, 10.458], [0.962, 0.732, 5.264], [2.969, 10.082, 13.151], [4.08, 1.181, 11.175], [8.639, 3.831, 16.162], [9.45, 2.54, 5.512], [2.49, 1.681, 7.002], [7.532, 8.709, 11.933], [7.912, 9.303, 5.789], [6.453, 9.661, 11.284], [6.319, 9.131, 9.756], [9.066, 6.73, 6.503], [7.951, 5.131, 11.135], [4.341, 6.862, 6.8], [4.889, 5.607, 5.894], [3.515, 10.22, 11.649], [9.337, 5.275, 5.821], [9.733, 3.74, 9.052], [6.798, 0.664, 11.542], [0.046, 7.358, 6.833], [2.391, 5.608, 9.984], [9.24, 4.786, 10.195], [7.828, 9.237, 7.423], [9.346, 9.381, 22.002], [9.361, 5.451, 19.85], [1.222, 2.305, 19.356], [-0.042, 0.631, 21.722], [6.677, 7.631, 23.092], [5.526, 2.381, 23.532], [4.086, 2.379, 22.012], [2.718, 9.372, 23.474], [9.094, 9.404, 19.888], [0.274, 5.881, 23.538], [6.292, 0.967, 17.617], [5.526, 5.884, 23.532], [3.558, 7.496, 17.615], [9.048, 0.376, 17.756], [6.678, 4.132, 23.098], [2.716, 5.876, 23.486], [3.654, 0.869, 17.689], [-0.041, 4.129, 21.725], [9.343, 2.381, 22.004], [10.364, 9.219, 18.204], [2.681, 0.629, 21.527], [5.206, 4.129, 21.716], [2.717, 2.372, 23.491], [6.61, 6.006, 19.689], [9.344, 5.881, 22.0], [8.287, 0.247, 15.072], [0.274, 2.378, 23.542], [9.138, 2.517, 19.888], [3.937, 2.155, 19.906], [2.657, 8.85, 15.414], [6.6, 9.578, 19.382], [9.932, 0.943, 15.948], [7.561, 7.825, 19.395], [9.867, 2.909, 15.511], [6.57, 1.071, 15.538], [5.208, 7.627, 21.706], [4.089, 5.877, 22.011], [2.684, 7.617, 21.526], [7.965, 2.385, 23.47], [2.611, 7.818, 19.476], [5.177, 9.965, 15.713], [1.047, 7.414, 18.264], [1.426, 7.626, 23.111], [1.424, 4.126, 23.118], [7.934, 4.131, 21.513], [3.79, 4.043, 17.584], [5.057, 5.935, 18.286], [7.934, 0.635, 21.512], [6.675, 0.632, 23.095], [6.609, 2.388, 19.677], [2.407, 0.792, 19.382], [7.965, 9.382, 23.462], [0.084, 3.883, 19.129], [1.048, 0.242, 17.173], [7.816, 0.732, 19.342], [2.681, 4.119, 21.534], [0.275, 9.379, 23.539], [4.091, 9.377, 22.004], [1.179, 4.49, 17.541], [1.426, 0.627, 23.113], [1.332, 9.538, 19.582], [-0.038, 7.632, 21.717], [5.037, 2.476, 18.343], [5.526, 9.381, 23.525], [7.966, 5.885, 23.464], [0.706, 0.493, 14.475], [7.936, 7.629, 21.51], [3.866, 9.378, 19.735], [3.844, 6.132, 19.831], [5.204, 0.631, 21.71], [7.617, 4.187, 19.459], [1.798, 7.345, 16.368], [4.311, 6.067, 11.222], [7.339, 2.916, 15.872], [8.827, 7.819, 17.908], [4.592, 8.67, 14.153], [0.036, 8.435, 16.116], [2.663, 0.567, 15.726], [1.279, 6.783, 14.35], [5.078, 9.477, 17.858], [2.73, 5.406, 15.707], [8.618, 5.353, 15.667], [0.682, 2.885, 13.074], [0.722, 8.852, 13.771], [5.427, 1.721, 14.113], [6.193, 7.537, 17.688], [9.211, 8.038, 13.894], [6.014, 2.418, 12.244], [8.939, 3.825, 17.8], [6.714, 7.632, 14.184], [8.439, 7.402, 15.858]]}, "run_times": ["melt and quench of 2 cells with the learned potential PET-MAD, 64 runs (163 atoms): 1,997 to 6,034 s each on 4 vCPUs (AMD EPYC, Intel Xeon).", "r²SCAN relaxation, 128 runs (163 atoms): 150 to 2,032 s each on 16 vCPUs (AMD EPYC, Intel Xeon).", "HSE06 single point, 4 runs (163 atoms): 460 to 1,134 s each on 16 vCPUs (AMD EPYC, Intel Xeon)."]}